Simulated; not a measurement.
{"formula": "CdAlSbS", "space_group": "R3m", "property": "Seebeck coefficient against doping and temperature", "of": {"carriers": "holes"}, "method": {"name": "Boltzmann equation at a constant relaxation time, on r²SCAN's bands with spin–orbit coupling and without rVV10", "program": "The DFT code and BoltzTraP2 26.3.1", "known_error": "In our tests on 18 doped crystals with gaps under 1 eV in r²SCAN, it missed 76 measured coefficients by 24 μV/K in the median, and nine in ten by under 100."}, "notes": ["BoltzTraP2 interpolated the bands from 135 k-points that symmetry leaves distinct, and misses further points near the edges by about 1 meV.", "The undoped values hang on the gap, and the coefficient above all on the assumption that electrons and holes have the same relaxation time. At 300 K they hold only for a perfect crystal, since a real one's defects can outnumber so few carriers.", "Each mass is that of one parabolic band with as many holes and the same conductivity or Seebeck coefficient. Those are of the holes alone, and count the undoped crystal's own among them.", "While one sign of carrier conducts, the coefficient depends on how the relaxation time changes with energy, and not on its length. The second set of values has scattering in proportion to the density of states, which in doped crystals missed measurements by more, nearly always falling short, and sometimes had the wrong sign.", "Doping only moves the Fermi level in the static crystal's bands, which is crude at 10²¹ per cm³. Phonon drag and polarons are left out, and whether the crystal can be so doped or so heated isn't calculated.", "The remaining notes are on the crystal's structure and ground state.", "Without spin–orbit coupling, a narrow gap in r²SCAN+rVV10 of a compound of Sb, Te, Hg or Tl can be too wide as well as too narrow.", "With spin–orbit coupling a gap in r²SCAN+rVV10 is usually too narrow, so it needn't be nearer the real one than the gap without."], "caution": "Some of these results are doubtful; see the notes after them.", "values": {"net_doping_per_cm3": [1e+18, 1e+19, 1e+20, 1e+21], "seebeck_coefficient_microvolt_per_K": {"300 K": [376, 192, 72, 29], "600 K": [464, 294, 132, 55], "900 K": [80, 339, 182, 80]}, "seebeck_coefficient_with_scattering_by_density_of_states_microvolt_per_K": {"300 K": [307, 127, 20, 10], "600 K": [330, 213, 62, 20], "900 K": [-217, 200, 102, 31]}, "seebeck_coefficient_by_axis_microvolt_per_K": {"a": {"300 K": [376, 193, 73, 29], "600 K": [473, 294, 132, 56], "900 K": [199, 348, 183, 80]}, "c": {"300 K": [373, 187, 52, 28], "600 K": [240, 272, 109, 49], "900 K": [-383, 120, 159, 70]}}, "conductivity_over_relaxation_time_1e18_per_ohm_m_s": {"300 K": [0.098, 0.93, 6.7, 34], "600 K": [0.078, 0.74, 6.0, 35], "900 K": [0.18, 0.63, 5.3, 35]}, "conductivity_over_relaxation_time_by_axis_1e18_per_ohm_m_s": {"a": {"300 K": [0.14, 1.3, 9.8, 50], "600 K": [0.11, 1.1, 8.8, 51], "900 K": [0.22, 0.9, 7.8, 51]}, "c": {"300 K": [0.011, 0.1, 0.63, 2.6], "600 K": [0.0095, 0.074, 0.53, 2.5], "900 K": [0.11, 0.072, 0.45, 2.4]}}, "undoped_seebeck_coefficient_microvolt_per_K": {"300 K": -162, "600 K": -118, "900 K": -102}, "undoped_seebeck_coefficient_with_scattering_by_density_of_states_microvolt_per_K": {"300 K": -613, "600 K": -368, "900 K": -276}, "undoped_seebeck_coefficient_by_axis_microvolt_per_K": {"a": {"300 K": 99, "600 K": 38, "900 K": 18}, "c": {"300 K": -866, "600 K": -511, "900 K": -389}}, "undoped_conductivity_over_relaxation_time_1e18_per_ohm_m_s": {"300 K": 6.6e-05, "600 K": 0.022, "900 K": 0.19}, "undoped_conductivity_over_relaxation_time_by_axis_1e18_per_ohm_m_s": {"a": {"300 K": 7.2e-05, "600 K": 0.023, "900 K": 0.2}, "c": {"300 K": 5.4e-05, "600 K": 0.018, "900 K": 0.17}}, "undoped_carriers_of_each_sign_per_cm3": {"300 K": 260000000000000.0, "600 K": 1e+17, "900 K": 1e+18}, "fermi_level_below_the_valence_band_top_eV": {"300 K": [-0.05, 0.02, 0.15, 0.47], "600 K": [-0.16, -0.04, 0.12, 0.46], "900 K": [-0.27, -0.12, 0.08, 0.44]}, "conductivity_mass_in_electron_masses": {"300 K": [0.29, 0.3, 0.42, 0.82], "600 K": [0.37, 0.38, 0.47, 0.81], "900 K": [0.46, 0.46, 0.53, 0.8]}, "seebeck_mass_in_electron_masses": {"300 K": [0.4, 0.42, 0.54, 0.95], "600 K": [0.48, 0.48, 0.55, 0.94], "900 K": [0.54, 0.55, 0.59, 0.93]}, "highest_power_factor_over_relaxation_time_1e10_W_per_m_K2_s": {"300 K": 3.8, "600 K": 11, "900 K": 22}, "doping_at_that_power_factor_per_cm3": {"300 K": 3e+19, "600 K": 1e+21, "900 K": 1e+21}, "seebeck_coefficient_at_that_power_factor_microvolt_per_K": {"300 K": 126, "600 K": 55, "900 K": 80}, "with_a_coefficient_of_at_least_100_microvolt_per_K": {"highest_power_factor_over_relaxation_time_1e10_W_per_m_K2_s": {"600 K": 10, "900 K": 19}, "doping_at_that_power_factor_per_cm3": {"600 K": 9e+19, "900 K": 5e+20}, "seebeck_coefficient_at_that_power_factor_microvolt_per_K": {"600 K": 140, "900 K": 101}}, "gap_of_these_bands_eV": 0.49}, "structure": {"cell": {"a": 4.267, "c": 20.548}, "sites": [["Cd", "3a", 0, 0, 0], ["Al", "3a", 0, 0, 0.4883], ["Sb", "3a", 0, 0, 0.8657], ["S", "3a", 0, 0, 0.3769]], "relaxed_in": "r²SCAN+rVV10", "starting_structure": "a calculated one, made by putting other elements into a structure from the Materials Project or the Crystallography Open Database and relaxing it with the learned potential PET-OMat"}, "ground_state": {"method": "r²SCAN+rVV10", "program": "dft", "energy_above_hull_meV_per_atom": 36, "magnetic_order": "none"}, "notes_on_the_results": {"notes": ["The undoped crystal's own electrons and holes change the coefficient by 10 μV/K or more up to 10¹⁸ per cm³ at 600 K and up to 10¹⁹ at 900 K, and the second set's often at heavier doping and lower temperature too. Those values hang on the gap, and on giving electrons and holes the same relaxation time. r²SCAN usually makes a gap too narrow. HSE06 gives these bands a gap of 0.83 eV.", "The bands have a gap of 0.49 eV, against a gap of 0.68 eV without spin–orbit coupling.", "Within 0.3 eV of their top, the valence bands have maxima at Γ (one valley).", "The values without an axis are for grains of all orientations side by side. It can conduct under 5% as well along c as it does at best, so the coefficient there is of little use, and a few carriers of the other sign can set it.", "The highest power factor is sought among the dopings of 10¹⁷ to 10²¹ per cm³ that give the coefficient the carriers' own sign, and leave the Fermi level within 0.5 eV of the gap. At 600 and 900 K it is still rising at one of those limits. At 600 and 900 K its coefficient is under 100 μV/K in size, so the carriers' own conduction of heat would leave a poor thermoelectric."]}, "run_times": {"this_property": ["r²SCAN single point, 2 runs (4 atoms): 5 s (108 k-points) and 8 s (392 k-points) on 4 vCPUs.", "r²SCAN single point with band energies, 4 runs (4 atoms, 242 k-points): from 4 s (bands at 12 k-points) to 12 s (bands at 150 k-points) on 4 vCPUs, summing to 28 s.", "r²SCAN+SOC single point with band energies, 4 runs (4 atoms, 196 k-points): from 12 s (bands at 3 k-points) to 45 s (bands at 52 k-points) on 4 vCPUs, summing to 92 s.", "BoltzTraP2, band interpolation and Boltzmann transport (4 atoms, 6 bands, 135 irreducible k-points): 10 s on 4 vCPUs (AMD EPYC).", "BoltzTraP2, band interpolation and search for valleys (4 atoms, 6 bands, 135 irreducible k-points): 10 s on 4 vCPUs (AMD EPYC).", "Together these used 10 vCPU-minutes."]}}